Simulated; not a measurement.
{"series": "Wet etching by HF, with 3 further water molecules: Si–OSiH₃, with OH or OSiH₃ on the centre", "what_changes": "the number of OSiH₃ groups on the centre", "about": "These values are gathered from the members' own records, and the series may have further members that aren't given here. A pair of members is compared in the methods that have both. The methods disagree on it if two put it in opposite orders, each by more than any stated margin, and it's otherwise too close to tell if one is within that margin. Signs are counted likewise. A percentage is null where the mean size is within the margin. Agreement between methods doesn't show that they're right.", "quantities": [{"quantity": "the free-energy barrier at 25 °C, in kJ/mol, as the largest rise from the separate reactants, their complex or an intermediate", "methods_and_checks": ["Each cluster is a free molecule, whose name gives the bond that breaks after a dash, or as atoms 1 and 2 of its SMILES, and one step's rate isn't a film's etch rate. The functionals' values are def2-TZVPD single points by PySCF 2.15.1, in SMD water unless another continuum is named, on B3LYP-D4's structures, which a learned potential proposed, and with B3LYP-D4's vibrations. Any CCSD(T) is Psi4 1.11's DLPNO, with MP2's correction to the basis limit and ωB97M-V's solvation. The separate reactants are the cluster alone, and the etchant with its waters, each at 1 mol/L but for water, which is pure. Every method's barrier is along the path whose top is the lowest found by ωB97M-V, though it may start from a minimum beside that path, and every method's highest free energy is on that same path, which needn't be the lowest by the other methods. These calculations missed their check against measurements. ωB97M-V's barriers are 13 kJ/mol (17%) off on average for molecules in water, and order 49 of 53 clearly different pairs rightly, but its differences are about as far off as the measured ones are large. Against films' etch rates it's 27 kJ/mol (30%) off for Si, Ge and their compounds, and 44 (54%) too low for metals' oxides. It orders only 24 of 35 clear pairs of films rightly, and wrongly makes nitride faster than silica in dilute HF, and Ge slower than Si in H₂O₂."], "members": [{"member": "Si(OH)₃–OSiH₃", "note": "Associative.", "ωB97M-V": 56.7, "PBE0-D3(BJ)": 58.3, "r²SCAN-D4": 49.1, "LC-ωPBE-D3(BJ)": 59.0, "CCSD(T)": 66.8, "ωB97M-V in C-PCM": 67.5}, {"member": "Si(OSiH₃)(OH)₂–OSiH₃", "note": "Associative.", "ωB97M-V": 55.1, "PBE0-D3(BJ)": 57.4, "r²SCAN-D4": 48.2, "LC-ωPBE-D3(BJ)": 57.2, "CCSD(T)": 67.6, "ωB97M-V in C-PCM": 63.7}, {"member": "Si(OSiH₃)₂(OH)–OSiH₃", "note": "Associative.", "ωB97M-V": 58.8, "PBE0-D3(BJ)": 63.3, "r²SCAN-D4": 52.1, "LC-ωPBE-D3(BJ)": 62.5, "CCSD(T)": 72.9, "ωB97M-V in C-PCM": 67.3}, {"member": "Si(OSiH₃)₃–OSiH₃", "note": "Associative.", "ωB97M-V": 65.1, "PBE0-D3(BJ)": 71.8, "r²SCAN-D4": 60.2, "LC-ωPBE-D3(BJ)": 68.8, "ωB97M-V in C-PCM": 77.7}], "agreement": {"margin": 4.0, "all methods": {"on_each_member's_sign": {"agree": 4, "disagree": 0}, "on_each_pair's_order": {"agree": 3, "disagree": 0, "too_close_to_tell": 3}}, "PBE0-D3(BJ) against ωB97M-V": {"on_each_member's_sign": {"agree": 4, "disagree": 0}, "on_each_pair's_order": {"agree": 3, "disagree": 0, "too_close_to_tell": 3}, "mean_difference": 3.77, "mean_absolute_difference_as_percent_of_the_mean_size": 6.4, "mean_absolute_difference_in_changes_between_members_as_percent_of_their_mean_size": 54.5}, "r²SCAN-D4 against ωB97M-V": {"on_each_member's_sign": {"agree": 4, "disagree": 0}, "on_each_pair's_order": {"agree": 3, "disagree": 0, "too_close_to_tell": 3}, "mean_difference": -6.52, "mean_absolute_difference_as_percent_of_the_mean_size": 11.1, "mean_absolute_difference_in_changes_between_members_as_percent_of_their_mean_size": 25.9}, "LC-ωPBE-D3(BJ) against ωB97M-V": {"on_each_member's_sign": {"agree": 4, "disagree": 0}, "on_each_pair's_order": {"agree": 3, "disagree": 0, "too_close_to_tell": 3}, "mean_difference": 2.95, "mean_absolute_difference_as_percent_of_the_mean_size": 5.0, "mean_absolute_difference_in_changes_between_members_as_percent_of_their_mean_size": 19.3}, "ωB97M-V in C-PCM against ωB97M-V": {"on_each_member's_sign": {"agree": 4, "disagree": 0}, "on_each_pair's_order": {"agree": 3, "disagree": 0, "too_close_to_tell": 3}, "mean_difference": 10.1, "mean_absolute_difference_as_percent_of_the_mean_size": 17.2, "mean_absolute_difference_in_changes_between_members_as_percent_of_their_mean_size": 45.2}, "CCSD(T) against ωB97M-V": {"on_each_member's_sign": {"agree": 3, "disagree": 0}, "on_each_pair's_order": {"agree": 0, "disagree": 0, "too_close_to_tell": 3}, "mean_difference": 12.2, "mean_absolute_difference_as_percent_of_the_mean_size": 21.5, "mean_absolute_difference_in_changes_between_members_as_percent_of_their_mean_size": null}}}, {"quantity": "the path's highest free energy above the separate reactants at 25 °C, in kJ/mol", "methods_and_checks": ["Each cluster is a free molecule, whose name gives the bond that breaks after a dash, or as atoms 1 and 2 of its SMILES, and one step's rate isn't a film's etch rate. The functionals' values are def2-TZVPD single points by PySCF 2.15.1, in SMD water unless another continuum is named, on B3LYP-D4's structures, which a learned potential proposed, and with B3LYP-D4's vibrations. Any CCSD(T) is Psi4 1.11's DLPNO, with MP2's correction to the basis limit and ωB97M-V's solvation. The separate reactants are the cluster alone, and the etchant with its waters, each at 1 mol/L but for water, which is pure. Every method's barrier is along the path whose top is the lowest found by ωB97M-V, though it may start from a minimum beside that path, and every method's highest free energy is on that same path, which needn't be the lowest by the other methods. These calculations missed their check against measurements. ωB97M-V's barriers are 13 kJ/mol (17%) off on average for molecules in water, and order 49 of 53 clearly different pairs rightly, but its differences are about as far off as the measured ones are large. Against films' etch rates it's 27 kJ/mol (30%) off for Si, Ge and their compounds, and 44 (54%) too low for metals' oxides. It orders only 24 of 35 clear pairs of films rightly, and wrongly makes nitride faster than silica in dilute HF, and Ge slower than Si in H₂O₂."], "members": [{"member": "Si(OH)₃–OSiH₃", "ωB97M-V": 56.7, "PBE0-D3(BJ)": 58.3, "r²SCAN-D4": 49.1, "LC-ωPBE-D3(BJ)": 59.0, "CCSD(T)": 66.8, "ωB97M-V in C-PCM": 67.5}, {"member": "Si(OSiH₃)(OH)₂–OSiH₃", "ωB97M-V": 55.1, "PBE0-D3(BJ)": 57.4, "r²SCAN-D4": 48.2, "LC-ωPBE-D3(BJ)": 57.2, "CCSD(T)": 67.6, "ωB97M-V in C-PCM": 63.7}, {"member": "Si(OSiH₃)₂(OH)–OSiH₃", "ωB97M-V": 58.8, "PBE0-D3(BJ)": 63.3, "r²SCAN-D4": 52.1, "LC-ωPBE-D3(BJ)": 62.5, "CCSD(T)": 72.9, "ωB97M-V in C-PCM": 67.3}, {"member": "Si(OSiH₃)₃–OSiH₃", "ωB97M-V": 65.1, "PBE0-D3(BJ)": 71.8, "r²SCAN-D4": 60.2, "LC-ωPBE-D3(BJ)": 68.8, "ωB97M-V in C-PCM": 77.7}], "agreement": {"margin": 4.0, "all methods": {"on_each_member's_sign": {"agree": 4, "disagree": 0}, "on_each_pair's_order": {"agree": 3, "disagree": 0, "too_close_to_tell": 3}}, "PBE0-D3(BJ) against ωB97M-V": {"on_each_member's_sign": {"agree": 4, "disagree": 0}, "on_each_pair's_order": {"agree": 3, "disagree": 0, "too_close_to_tell": 3}, "mean_difference": 3.77, "mean_absolute_difference_as_percent_of_the_mean_size": 6.4, "mean_absolute_difference_in_changes_between_members_as_percent_of_their_mean_size": 54.5}, "r²SCAN-D4 against ωB97M-V": {"on_each_member's_sign": {"agree": 4, "disagree": 0}, "on_each_pair's_order": {"agree": 3, "disagree": 0, "too_close_to_tell": 3}, "mean_difference": -6.52, "mean_absolute_difference_as_percent_of_the_mean_size": 11.1, "mean_absolute_difference_in_changes_between_members_as_percent_of_their_mean_size": 25.9}, "LC-ωPBE-D3(BJ) against ωB97M-V": {"on_each_member's_sign": {"agree": 4, "disagree": 0}, "on_each_pair's_order": {"agree": 3, "disagree": 0, "too_close_to_tell": 3}, "mean_difference": 2.95, "mean_absolute_difference_as_percent_of_the_mean_size": 5.0, "mean_absolute_difference_in_changes_between_members_as_percent_of_their_mean_size": 19.3}, "ωB97M-V in C-PCM against ωB97M-V": {"on_each_member's_sign": {"agree": 4, "disagree": 0}, "on_each_pair's_order": {"agree": 3, "disagree": 0, "too_close_to_tell": 3}, "mean_difference": 10.1, "mean_absolute_difference_as_percent_of_the_mean_size": 17.2, "mean_absolute_difference_in_changes_between_members_as_percent_of_their_mean_size": 45.2}, "CCSD(T) against ωB97M-V": {"on_each_member's_sign": {"agree": 3, "disagree": 0}, "on_each_pair's_order": {"agree": 0, "disagree": 0, "too_close_to_tell": 3}, "mean_difference": 12.2, "mean_absolute_difference_as_percent_of_the_mean_size": 21.5, "mean_absolute_difference_in_changes_between_members_as_percent_of_their_mean_size": null}}}, {"quantity": "the free energy of the whole reaction with the neutral reagent, between separate molecules with no explicit water at 25 °C, in kJ/mol", "methods_and_checks": ["Each cluster is a free molecule, whose name gives the bond that breaks after a dash, or as atoms 1 and 2 of its SMILES, and one step's rate isn't a film's etch rate. The functionals' values are def2-TZVPD single points by PySCF 2.15.1, in SMD water unless another continuum is named, on B3LYP-D4's structures, which a learned potential proposed, and with B3LYP-D4's vibrations. Any CCSD(T) is Psi4 1.11's DLPNO, with MP2's correction to the basis limit and ωB97M-V's solvation. The separate reactants are the cluster alone, and the etchant with its waters, each at 1 mol/L but for water, which is pure.", "Against eight measured equilibria, ωB97M-V's net reactions are 28 kJ/mol (109%) too favourable for the four in which HF replaces a borate's OH, and 6 (47%) off on average for the rest.", "Against the NBS tables (Wagman et al., J. Phys. Chem. Ref. Data 11, Suppl. 2, 1982), ωB97M-V in SMD hydrates a lone HF 14 kJ/mol (43%) too weakly, and a water 4 kJ/mol (16%) too strongly, which by itself makes the side with HF too high."], "members": [{"member": "Si(OH)₃–OSiH₃", "ωB97M-V": -29.5, "PBE0-D3(BJ)": -27.8, "r²SCAN-D4": -32.4, "LC-ωPBE-D3(BJ)": -26.5, "CCSD(T)": -28.0, "ωB97M-V in C-PCM": -26.4}, {"member": "Si(OSiH₃)(OH)₂–OSiH₃", "ωB97M-V": -26.8, "PBE0-D3(BJ)": -24.6, "r²SCAN-D4": -29.7, "LC-ωPBE-D3(BJ)": -23.0, "CCSD(T)": -25.6, "ωB97M-V in C-PCM": -24.1}, {"member": "Si(OSiH₃)₂(OH)–OSiH₃", "ωB97M-V": -27.0, "PBE0-D3(BJ)": -24.5, "r²SCAN-D4": -29.9, "LC-ωPBE-D3(BJ)": -22.6, "CCSD(T)": -26.2, "ωB97M-V in C-PCM": -24.2}, {"member": "Si(OSiH₃)₃–OSiH₃", "ωB97M-V": -24.6, "PBE0-D3(BJ)": -21.9, "r²SCAN-D4": -27.3, "LC-ωPBE-D3(BJ)": -19.9, "CCSD(T)": -23.9, "ωB97M-V in C-PCM": -21.8}], "agreement": {"margin": 4.0, "all methods": {"on_each_member's_sign": {"agree": 4, "disagree": 0}, "on_each_pair's_order": {"agree": 1, "disagree": 0, "too_close_to_tell": 5}}, "PBE0-D3(BJ) against ωB97M-V": {"on_each_member's_sign": {"agree": 4, "disagree": 0}, "on_each_pair's_order": {"agree": 1, "disagree": 0, "too_close_to_tell": 5}, "mean_difference": 2.28, "mean_absolute_difference_as_percent_of_the_mean_size": 8.4, "mean_absolute_difference_in_changes_between_members_as_percent_of_their_mean_size": null}, "r²SCAN-D4 against ωB97M-V": {"on_each_member's_sign": {"agree": 4, "disagree": 0}, "on_each_pair's_order": {"agree": 1, "disagree": 0, "too_close_to_tell": 5}, "mean_difference": -2.85, "mean_absolute_difference_as_percent_of_the_mean_size": 10.6, "mean_absolute_difference_in_changes_between_members_as_percent_of_their_mean_size": null}, "LC-ωPBE-D3(BJ) against ωB97M-V": {"on_each_member's_sign": {"agree": 4, "disagree": 0}, "on_each_pair's_order": {"agree": 1, "disagree": 0, "too_close_to_tell": 5}, "mean_difference": 3.98, "mean_absolute_difference_as_percent_of_the_mean_size": 14.7, "mean_absolute_difference_in_changes_between_members_as_percent_of_their_mean_size": null}, "CCSD(T) against ωB97M-V": {"on_each_member's_sign": {"agree": 4, "disagree": 0}, "on_each_pair's_order": {"agree": 1, "disagree": 0, "too_close_to_tell": 5}, "mean_difference": 1.05, "mean_absolute_difference_as_percent_of_the_mean_size": 3.9, "mean_absolute_difference_in_changes_between_members_as_percent_of_their_mean_size": null}, "ωB97M-V in C-PCM against ωB97M-V": {"on_each_member's_sign": {"agree": 4, "disagree": 0}, "on_each_pair's_order": {"agree": 1, "disagree": 0, "too_close_to_tell": 5}, "mean_difference": 2.85, "mean_absolute_difference_as_percent_of_the_mean_size": 10.6, "mean_absolute_difference_in_changes_between_members_as_percent_of_their_mean_size": null}}}]}